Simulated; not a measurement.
{"formula": "Ti4V2N3S3", "space_group": "C2/c", "property": "magnetic ground state among collinear orders", "method": {"name": "r²SCAN", "program": "dft", "known_error": "On metals of V to Ni other than oxides and halides in our tests, it told rightly whether a magnet has a net moment or is an antiferromagnet in 82 of 96, made strong magnets' net moments 14% too large on average, and gave moments to 13 of 22 that have no magnetic order. Its competing phases and elements may have used any of our builds. Put on one zero, their energies agreed within 0.13 meV per atom in nine of ten, but about one magnetic run in fifty ended in another state."}, "notes": ["The moments are spins alone, and a site's is that within a sphere whose radius is about 0.4 of its atom's shortest bond.", "A label such as Ti1 counts that element's sites, in the structure's order.", "Plain r²SCAN's moments in the antiferromagnetic metals that we tested were about right where the measured ones are large, but 1 to 2 μB too high where those are about 2 μB or less. Plain r²SCAN also gives moments, small or large, to many metals that have no magnetic order."], "caution": "Some of these results are doubtful; see the notes after them.", "structure": {"cell": {"a": 9.557, "b": 5.53, "c": 11.328, "beta": 106.31}, "sites": [["Ti", "8f", 0.1166, 0.0941, 0.0948], ["Ti", "8f", 0.2228, 0.0776, 0.405], ["V", "8f", 0.0468, 0.4236, 0.9064], ["N", "4c", 0.25, 0.25, 0], ["N", "8f", 0.0857, 0.2407, 0.5005], ["S", "4e", 0, 0.9087, 0.25], ["S", "8f", 0.1634, 0.4195, 0.2506]], "relaxed_in": "r²SCAN", "starting_structure": "a calculated one from the Open Quantum Materials Database"}, "values": {"magnetic_order": "antiferromagnetic", "kind_of_order_is_decided_in_this_method": true, "net_moment_μB_per_formula_unit": 0.0, "site_moments_μB": {"Ti1": [0.1, -0.1], "V": [1.25, -1.25]}, "list_of_orders": [{"order": "the ground state's order (spins opposed in all of the V–V pairs at 2.66 Å, all at 3.40 Å and none at 4.32 Å)", "energy_meV_per_magnetic_atom": -55}, {"order": "spins opposed in all of the V–V pairs at 2.66 Å, none at 3.40 Å and none at 4.32 Å", "energy_meV_per_magnetic_atom": -53}, {"order": "spins opposed in all of the V–V pairs at 2.66 Å, none at 3.40 Å and all at 4.32 Å", "energy_meV_per_magnetic_atom": -22}, {"order": "spins opposed in all of the V–V pairs at 2.66 Å, all at 3.40 Å and all at 4.32 Å", "energy_meV_per_magnetic_atom": -15.3}, {"order": "parallel spins (0.9 μB on V)", "energy_meV_per_magnetic_atom": 0}]}, "ground_state": {"method": "r²SCAN", "program": "dft", "energy_above_hull_meV_per_atom": 134}, "notes_on_the_results": {"notes": ["By their coarse meshes of k-points, the list's energies can be several meV off.", "Spins are opposed in all of the V–V pairs at 2.66 Å and in all at 3.40 Å. The spins form alternating (1 0 −2) layers, 2.7 Å apart. The pairs that N bridges at over 140° are V–N–V at 4.32 Å (180°), all parallel.", "This is the lowest state found from 18 collinear starts. The list's distances and energies, per V, are from rougher runs with fewer k-points, on one structure close to the final one. With the two compared states relaxed and with the full k-points, this state lies 46 meV per V below the state without moments. The list leaves out further states, from −5.4 up."]}}